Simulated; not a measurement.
{"formula": "MgZrSe3", "space_group": "P2_1/m", "property": "band gap", "method": {"name": "HSE06, without phonons or spin–orbit coupling, but for the values that name the coupling", "program": "dft", "known_error": "In our tests on 150 semiconductors to which it gave 1 to 4 eV, HSE06 missed the measured gap by 0.3 eV on average, and was up to about 1 eV too narrow in ionic ones."}, "notes": ["In our tests on 16 gaps under 4 eV, HSE06 with the coupling was 0.2 eV narrower than measured on average, and it can be 1 eV narrower in an ionic crystal."], "caution": "The crystal's structure or ground state is in some doubt; see the notes after the results.", "structure": {"cell": {"a": 6.796, "b": 3.845, "c": 9.387, "beta": 101.65}, "sites": [["Mg", "2e", 0.2168, 0.25, 0.47], ["Zr", "2e", 0.3483, 0.25, 0.8364], ["Se", "2e", -0.0132, 0.25, 0.678], ["Se", "2e", 0.5392, 0.25, 0.3425], ["Se", "2e", 0.7358, 0.25, -0.01]], "relaxed_in": "r²SCAN+rVV10", "starting_structure": "a calculated one from the Alexandria database"}, "values": {"band_gap_eV": 1.18, "gap_type": "direct", "valence_top_at": "Γ", "conduction_bottom_at": "Γ", "least_direct_gap_eV": 1.18, "band_gap_with_spin_orbit_eV": 1.09}, "ground_state": {"method": "r²SCAN+rVV10", "program": "dft", "energy_above_hull_meV_per_atom": 50, "band_gap_eV": 0.83, "magnetic_order": "none"}, "notes_on_the_results": {"notes": ["The gap with spin–orbit coupling is HSE06's, less the 0.09 eV that the coupling takes from the gap in r²SCAN on this structure.", "The remaining notes are on the crystal's structure and ground state.", "The crystal's relaxation moved far from the starting structure."]}, "run_times": {"this_property": ["HSE06 single point with band energies (10 atoms, 72 k-points, bands at 6 k-points): 27 s on 16 vCPUs (AMD EPYC).", "r²SCAN single point, 2 runs (10 atoms): 7 s (36 k-points) and 16 s (160 k-points) on 4 vCPUs (AMD EPYC).", "r²SCAN single point with band energies (10 atoms, 96 k-points, bands at 161 k-points): 9 s on 16 vCPUs (AMD EPYC).", "r²SCAN single point with band energies, 2 runs (10 atoms, 96 k-points): 13 s (bands at 10 k-points) and 17 s (bands at 33 k-points) on 4 vCPUs (AMD EPYC).", "r²SCAN+SOC single point with band energies (10 atoms, 60 k-points, with a search for the band edges over many further k-points): 12 s on 16 vCPUs (AMD EPYC).", "Together these used 16 vCPU-minutes.", "Of these, the runs added for a study of the band edges with spin–orbit coupling (methods run: r²SCAN, r²SCAN+SOC) used 9.1 vCPU-minutes.", "A calculation may also rest on runs that weren't added for it."]}}